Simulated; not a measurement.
{"formula": "Rb2LiGaAs2", "space_group": "Ibam", "property": "electric field gradients and quadrupole couplings", "method": {"name": "r²SCAN+rVV10", "program": "dft", "known_error": "In our tests on 74 crystals, 83 quadrupole couplings of various elements lay typically 10% from the measured ones, and within 25% four times in five, though small ones can be far off."}, "notes": ["The gradients are for atoms at rest. Vzz is the tensor's principal value of largest size. A coupling is the size of eQVzz/h, for the isotope's tabulated quadrupole moment Q (Stone, IAEA, INDC(NDS)-0833, 2021).", "The remaining notes are on the crystal's structure and ground state.", "The gap in r²SCAN+rVV10 is typically 20 to 30% too narrow, by our tests."], "structure": {"cell": {"a": 6.392, "b": 15.546, "c": 6.399}, "sites": [["Rb", "8j", 0.232, 0.1723, 0], ["Li", "4a", 0, 0, 0.25], ["Ga", "4b", 0.5, 0, 0.25], ["As", "8j", 0.2234, 0.4129, 0]], "relaxed_in": "r²SCAN+rVV10", "starting_structure": "a calculated one, made by putting other elements into a structure from the Materials Project or the Crystallography Open Database and relaxing it with the learned potential PET-OMat"}, "values": {"sites": {"Rb": {"Vzz_1e21_V_per_m2": -1.91, "asymmetry": 0.21, "isotope": "87Rb", "quadrupole_coupling_size_MHz": 6.17, "highest_NQR_line_MHz": 3.11}, "Li": {"Vzz_1e21_V_per_m2": 0.12, "asymmetry": 0.47, "isotope": "7Li", "quadrupole_coupling_size_MHz": 0.116, "highest_NQR_line_MHz": 0.06}, "Ga": {"Vzz_1e21_V_per_m2": 0.73, "asymmetry": 0.76, "isotope": "69Ga", "quadrupole_coupling_size_MHz": 3.0, "highest_NQR_line_MHz": 1.64}, "As": {"Vzz_1e21_V_per_m2": -13.0, "asymmetry": 0.14, "Vzz_axis": "at 87° to its shortest bond (to Ga)", "isotope": "75As", "quadrupole_coupling_size_MHz": 97.8, "highest_NQR_line_MHz": 49.0}}}, "ground_state": {"method": "r²SCAN+rVV10", "program": "dft", "energy_above_hull_meV_per_atom": 0, "magnetic_order": "none"}, "notes_on_the_results": {"notes": ["Among the atoms of As, Vzz lies along 2 different directions.", "By Löwdin's projections, As's p orbital along the axis of Vzz holds 1.66 electrons, and the two across it 1.33 each on average. These counts move charge from anions to cations, so they compare only between sites with like neighbours, and to about 0.03 electron. In our tests such counts followed large changes of a gradient, but not always those of about 10%."]}, "run_times": {"this_property": ["r²SCAN+rVV10 single point with electric field gradients (12 atoms, 120 k-points): 17 s on 4 vCPUs (AMD EPYC).", "r²SCAN+rVV10 single point (12 atoms, 120 k-points): 25 s on 4 vCPUs (AMD EPYC).", "Together these used 2.8 vCPU-minutes."]}}